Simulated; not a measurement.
{"formula": "Na2CrO4", "space_group": "Cmcm", "property": "surface energy and band edges", "of": {"face": "(1 1 0)", "termination": "half a plane of Na, with O at 1.13 Å beneath it as cut"}, "method": {"name": "r²SCAN on a slab", "program": "dft"}, "notes": ["The cut leaves half of one plane on each side, and a face that ends in a whole plane can have very different values.", "The cut breaks 20.8 Na–O (2.34 to 2.96 Å) bonds per nm², for the two new faces together.", "The slab is bare and stoichiometric. A learned potential (PET-OMat) chose its cut and starting positions, from which r²SCAN relaxed it, with its middle held.", "The remaining notes are on the crystal's structure and ground state.", "In a chromate or an alkali metal's vanadate, the gap in r²SCAN can be too wide, as four were by 15 to 23% in our tests."], "caution": "Some of these results are doubtful; see the notes after them.", "values": {"surface_energy_J_per_m2": null, "ionisation_energy_eV": null, "electron_affinity_eV": null}, "structure": {"cell": {"a": 5.839, "b": 9.152, "c": 7.085}, "sites": [["Na", "4a", 0, 0, 0], ["Na", "4c", 0, 0.3139, 0.25], ["Cr", "4c", 0, 0.6458, 0.25], ["O", "8f", 0, 0.2506, 0.5629], ["O", "8g", 0.2297, 0.5405, 0.25]], "relaxed_in": "r²SCAN", "starting_structure": "a measured one from the Crystallography Open Database", "slab": {"atoms": 140, "thickness_A": 24.6, "surface_cell": {"a": 7.08, "b": 10.86, "gamma": 90.0}}}, "ground_state": {"method": "r²SCAN", "program": "dft", "energy_above_hull_meV_per_atom": 0, "magnetic_order": "none"}, "notes_on_the_results": {"notes": ["More than 3.5 Å below the face, neighbouring atoms move 0.5 Å against each other as the slab relaxes, so it may no longer be a piece of this crystal. So its figures are unreliable, and none is given as a value."], "on_the_method": {"known_error": "None applies, since it gives no value."}}, "run_times": {"this_property": ["The learned potential PET-OMat, first guess at the structure, which DFT may not use (14 atoms): 10 s on 4 vCPUs (Intel Xeon).", "The learned potential PET-OMat, screening and relaxations of candidate slabs, 3 runs (at most 128 atoms): from 2.4 min (1 face) to 14 min (13 faces) on 16 vCPUs, summing to 23 min.", "r²SCAN relaxation in a fixed cell (42 atoms, 9 k-points, cell with vacuum, 6 steps): 17 s on 16 vCPUs (Intel Xeon).", "r²SCAN single point, 3 runs: from 7 s (14 atoms, 72 k-points) to 40 s (42 atoms, 12 k-points, cell with vacuum) on 4 vCPUs (Intel Xeon), summing to 63 s.", "r²SCAN relaxation in a fixed cell, 5 runs (cell with vacuum): from 18 s (70 atoms, 9 k-points, 5 steps) to 89 s (140 atoms, 6 k-points, 7 steps) on 16 vCPUs (AMD EPYC), summing to 3.3 min.", "r²SCAN single point, 6 runs (cell with vacuum): from 15 s (70 atoms, 12 k-points) to 49 s (140 atoms, 6 k-points) on 16 vCPUs (AMD EPYC), summing to 2.7 min.", "r²SCAN single point, 2 runs: 22 s (28 atoms, 48 k-points) and 24 s (42 atoms, 6 k-points, cell with vacuum) on 4 vCPUs (AMD EPYC).", "r²SCAN single point with band energies, 3 runs (cell with vacuum): from 34 s (70 atoms, 12 k-points, bands at 22 k-points) to 1.7 min (140 atoms, 6 k-points, bands at 14 k-points) on 16 vCPUs (AMD EPYC), summing to 3.4 min.", "r²SCAN single point with band energies, 2 runs (14 atoms, bands at 1 k-point): 6 s (45 k-points) and 7 s (36 k-points) on 4 vCPUs (AMD EPYC).", "HSE06 single point with band energies (14 atoms, 36 k-points, bands at 3 k-points): 11 s on 16 vCPUs (AMD EPYC).", "HSE06 single point, 2 runs (6 k-points, cell with vacuum): 35 s (42 atoms) and 1.7 min (56 atoms) on 16 vCPUs (AMD EPYC).", "Together these used 9.5 vCPU-hours.", "These runs were for 3 cuts of its faces together."]}}